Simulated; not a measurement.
{"formula": "YAlO3", "space_group": "R-3c", "property": "Seebeck coefficient against doping and temperature", "of": {"carriers": "electrons"}, "method": {"name": "Boltzmann equation at a constant relaxation time, on HSE06's bands with spin–orbit coupling, as our own script fitted them to its levels and r²SCAN's", "program": "The DFT code and BoltzTraP2 26.3.1", "known_error": "In our only tests with gaps over 1 eV in r²SCAN, on three oxides and TiCoSb, whose gaps reach 2.2 eV, it fell short of all 14 measured coefficients, typically by a third."}, "notes": ["BoltzTraP2 interpolated the bands from 205 k-points that symmetry leaves distinct, and misses further points near the edges by about 2 meV.", "Each mass is that of one parabolic band with as many electrons and the same conductivity or Seebeck coefficient.", "The values without an axis are for grains of all orientations side by side.", "While one sign of carrier conducts, the coefficient depends on how the relaxation time changes with energy, and not on its length. The second set of values has scattering in proportion to the density of states, which in doped crystals missed measurements by more, nearly always falling short, and sometimes had the wrong sign.", "Doping only moves the Fermi level in the static crystal's bands, which is crude at 10²¹ per cm³. Phonon drag and polarons are left out, and whether the crystal can be so doped or so heated isn't calculated.", "The remaining notes are on the crystal's structure and ground state.", "The gap in r²SCAN is typically 20 to 30% too narrow, by our tests."], "caution": "Some of these results are doubtful; see the notes after them.", "values": {"net_doping_per_cm3": [1e+18, 1e+19, 1e+20, 1e+21], "seebeck_coefficient_microvolt_per_K": {"300 K": [-617, -419, -222, -67], "600 K": [-692, -494, -297, -120], "900 K": [-741, -543, -346, -160]}, "seebeck_coefficient_with_scattering_by_density_of_states_microvolt_per_K": {"300 K": [-598, -400, -206, -50], "600 K": [-668, -470, -273, -95], "900 K": [-711, -513, -315, -129]}, "seebeck_coefficient_by_axis_microvolt_per_K": {"a": {"300 K": [-616, -418, -221, -66], "600 K": [-691, -493, -296, -120], "900 K": [-741, -542, -345, -160]}, "c": {"300 K": [-620, -422, -225, -67], "600 K": [-695, -496, -299, -120], "900 K": [-742, -544, -347, -160]}}, "conductivity_over_relaxation_time_1e18_per_ohm_m_s": {"300 K": [0.024, 0.24, 2.4, 21], "600 K": [0.022, 0.22, 2.2, 21], "900 K": [0.022, 0.22, 2.2, 21]}, "conductivity_over_relaxation_time_by_axis_1e18_per_ohm_m_s": {"a": {"300 K": [0.023, 0.23, 2.3, 20], "600 K": [0.022, 0.22, 2.1, 20], "900 K": [0.021, 0.21, 2.1, 21]}, "c": {"300 K": [0.025, 0.25, 2.5, 23], "600 K": [0.024, 0.24, 2.4, 23], "900 K": [0.024, 0.24, 2.4, 23]}}, "fermi_level_above_the_conduction_band_bottom_eV": {"300 K": [-0.13, -0.07, 0.0, 0.13], "600 K": [-0.3, -0.18, -0.06, 0.12], "900 K": [-0.49, -0.31, -0.13, 0.1]}, "conductivity_mass_in_electron_masses": {"300 K": [1.2, 1.2, 1.2, 1.3], "600 K": [1.3, 1.3, 1.3, 1.3], "900 K": [1.3, 1.3, 1.3, 1.3]}, "seebeck_mass_in_electron_masses": {"300 K": [2.6, 2.6, 2.5, 2.3], "600 K": [2.3, 2.3, 2.3, 2.2], "900 K": [2.3, 2.3, 2.3, 2.2]}, "highest_power_factor_over_relaxation_time_1e10_W_per_m_K2_s": {"300 K": 13, "600 K": 31, "900 K": 55}, "doping_at_that_power_factor_per_cm3": {"300 K": 2e+20, "600 K": 8e+20, "900 K": 1e+21}, "seebeck_coefficient_at_that_power_factor_microvolt_per_K": {"300 K": -165, "600 K": -135, "900 K": -160}, "gap_of_these_bands_eV": 6.74}, "structure": {"cell": {"a": 5.261, "c": 12.638}, "sites": [["Y", "6a", 0, 0, 0.25], ["Al", "6b", 0, 0, 0], ["O", "18e", 0.4264, 0, 0.25]], "relaxed_in": "r²SCAN", "starting_structure": "a calculated one from the Open Quantum Materials Database"}, "ground_state": {"method": "r²SCAN", "program": "dft", "energy_above_hull_meV_per_atom": 26, "magnetic_order": "none"}, "notes_on_the_results": {"notes": ["The bands are r²SCAN's, corrected by a fit to HSE06's own levels at 56 k-points. Near the edges the fit misses a point that is left out of it by about 2 meV, on average.", "The bands have a gap of 6.74 eV, against a gap of 5.67 eV in r²SCAN with spin–orbit coupling.", "Within 0.3 eV of their bottom, the conduction bands have minima at a point near k = (0.13, 0, 0.13) (one valley) and at Γ (one valley, 0.26 eV higher). Here k is in the reciprocal axes of the conventional cell. Valleys with a barrier of under 15 meV between them count as one.", "The highest power factor is sought among the dopings of 10¹⁷ to 10²¹ per cm³ that give the coefficient the carriers' own sign, and leave the Fermi level within 0.5 eV of the gap. At 900 K it is still rising at one of those limits.", "The remaining notes are on the crystal's structure and ground state.", "The crystal lies 26 meV per atom above another structure of this formula, one from the Materials Project in space group Pnma."]}, "run_times": {"this_property": ["r²SCAN+SOC single point with band energies, 3 runs (10 atoms, 108 k-points): from 8 s (bands at 42 k-points) to 13 s (bands at 130 k-points) on 16 vCPUs (AMD EPYC), summing to 30 s.", "r²SCAN+SOC single point with band energies, 3 runs (10 atoms, 108 k-points): from 5 s (bands at 4 k-points) to 7 s (bands at 18 k-points) on 4 vCPUs (AMD EPYC), summing to 19 s.", "Gaussian-process model of a hybrid's correction to the bands, 3 runs: 1 to 2 s each on 4 vCPUs (Intel Xeon), summing to 4 s.", "HSE06+SOC single point with band energies, 2 runs (10 atoms, 4×4×4 k-mesh, light settings): 60 s (bands at 19 k-points) and 70 s (bands at 24 k-points) on 16 vCPUs (AMD EPYC).", "BoltzTraP2, band interpolation and Boltzmann transport (10 atoms, 14 bands, 205 irreducible k-points): 10 s on 4 vCPUs (Intel Xeon).", "BoltzTraP2, band interpolation and search for valleys (10 atoms, 14 bands, 205 irreducible k-points): 3 s on 4 vCPUs (Intel Xeon).", "Together these used 45 vCPU-minutes."]}}